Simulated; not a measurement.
{"formula": "RhGeTe", "space_group": "Pbca", "property": "point defect", "of": {"defect": "N on Te's site"}, "method": {"name": "r²SCAN supercell at one k-point, searched from several starting structures in PBEsol, corrected for its size, and set against HSE06's band edges", "program": "VASP 6.6.1, with our DFT code for the band edges and the permittivity, and pydefect 0.10.1 for the correction", "known_error": "Twenty-four acceptors' levels were 0.26 eV from measured ones on average, and mostly too deep; formation energies were 0.5 eV off for Schottky and Frenkel pairs, nearly all in halides, and a like calculation of neutral oxygen vacancies was 0.8 eV off."}, "notes": ["N₂ is taken as no richer than at 1000 K and 1 bar, and all else is at 0 K.", "Only the nearest neighbours are listed, so longer bonds may be left out."], "caution": "Some of these results are doubtful; see the notes after them.", "structure": {"cell": {"a": 6.39, "b": 6.423, "c": 11.611}, "sites": [["Rh", "8c", 0.0035, 0.1126, 0.1105], ["Ge", "8c", 0.1549, 0.7322, 0.5699], ["Te", "8c", 0.1161, 0.5022, 0.8261]], "relaxed_in": "r²SCAN", "starting_structure": "a calculated one from the Materials Project"}, "values": {"host_band_gap_eV": 0.66, "stable_charges": [0, -1], "transition_levels": [{"charges": "0/-1", "above_valence_band_eV": 0.28, "below_conduction_band_eV": 0.38}], "formation_energy_with_fermi_level_at_valence_band_top_eV": {"+1": 5.02, "0": 4.98, "-1": 5.25}, "formation_energy_with_fermi_level_in_mid_gap_eV": 4.92, "growth_for_these_energies": {"favours_the_defect": "most", "chemical_potentials_from_elements_at_0_K_eV": {"N": -1.03, "Te": -0.44}, "in_equilibrium_with": ["N₂ gas at 1000 K and 1 bar", "solid RhGe from the Materials Project"]}, "unpaired_electrons": {"0": 1, "-1": 0}, "capture_of_a_carrier": {"charge_before": 0, "captures": "electron", "zero_phonon_line_eV": 0.38, "relaxation_energy_eV": 0.5, "mean_phonon_energy_meV": 13, "huang_rhys_factor": 38.2, "classical_barrier_to_nonradiative_capture_eV": 0.01, "emission_peak_if_radiative_eV": null, "emission_width_at_300_K_eV": null}}, "ground_state": {"method": "r²SCAN", "program": "our DFT code", "energy_above_hull_meV_per_atom": 0, "magnetic_order": "none"}, "notes_on_the_results": {"notes": ["Charges from +1 to −1 were calculated, in a supercell of 96 atoms whose images lie 12.8 Å apart. There, at one mean-value k-point, away from Γ, VASP relaxed twelve defect structures with PBEsol, and then, with r²SCAN, the best at each charge that the defect held. A relaxation stops, often at its first step in the second functional, once it is predicted to gain under 4 meV more in the first or 8 meV in the second, and that gain is counted. One that runs out of steps may have up to 50 meV left. The size correction (after Kumagai and Oba) uses a static permittivity of 26 to 29 by axis, from our DFT code's perturbation theory with r²SCAN. That functional gives this crystal a direct gap of only 0.49 eV, so the permittivity is a rough one, from a coarse k-mesh that avoids the points of high symmetry.", "Aligned by the mean electrostatic potential, HSE06's valence-band top lies 0.21 eV below r²SCAN's, and its conduction-band bottom 0.08 eV above r²SCAN's, whose gap is 0.37 eV with the supercell's settings. These values leave out spin–orbit coupling, which hardly changes the ground state's gap. Unless it is said below, a deep level stays put while those edges move, so its depth changes by that edge's shift.", "No positive state was found to be stable in the gap (though the crossing (+1/0) lies only 0.04 eV inside the valence band).", "At a charge of −1, it has 2 Ge at 1.97 to 1.99 Å and 2 Rh at 2.37 to 2.75 Å, where Te had 3 Rh at 2.70 Å and 1 Ge at 2.73 Å (of which 1 Rh is now 3.69 Å away), and lies 1.0 Å off the site. At a charge of 0, with one unpaired electron and 63% of the atoms' spin on one N, it has 1 Ge at 1.97 Å and 2 Rh at 2.19 to 2.46 Å, where Te had 3 Rh at 2.70 Å and 1 Ge at 2.73 Å (of which 1 Rh is now 3.52 Å away), and lies 0.7 Å off the site.", "At a charge of 0 the defect can capture an electron from the conduction-band bottom, which frees 0.38 eV. The atoms then move, by 9.5 amu^½ Å in mass-weighted distance, and give 0.50 eV to phonons, which is more than that, so it gives off no light. By the forces that set off that motion, the phonons' mean energy is 13 meV, and so the Huang–Rhys factor is 38. The two states' parabolas cross 0.01 eV up, which is the classical barrier to capture without light. Any error in HSE06's gap passes into these energies. Stiff modes rule the phonons' mean energy, so the Huang–Rhys factor is a lower bound. In our tests in GaN, this method's emission peaks were 0.15 to 0.9 eV too low.", "The remaining notes are on the crystal's structure and ground state.", "The ground state's band edges weren't searched for again with spin–orbit coupling, so its gap with that may be too wide.", "In r²SCAN, a gap as narrow as this crystal's is often half the real one, or less."]}, "run_times": {"this_property": ["Our DFT code, r²SCAN single point (24 atoms, 18 k-points): 15 s on 4 vCPUs (Intel Xeon 6975P-C).", "Our DFT code, HSE06 single point with band energies (24 atoms, 54 k-points, bands at 5 k-points): 7.0 min on 32 vCPUs (AMD EPYC).", "Our DFT code, HSE06 single point (24 atoms, 54 k-points): 3.8 min on 32 vCPUs (AMD EPYC).", "Our DFT code, r²SCAN single point with band energies (24 atoms, 75 k-points, bands at 4 k-points): 35 s on 4 vCPUs (Intel Xeon 6975P-C).", "Our DFT code, r²SCAN DFPT permittivity and Born charges with their ground state (24 atoms, 18 k-points): 9.4 min on 16 vCPUs (AMD EPYC).", "Our DFT code, r²SCAN DFPT Γ-point phonons with their ground state (24 atoms, 18 k-points): 90 min on 16 vCPUs (AMD EPYC).", "pydefect, finite-size charge corrections, 13 runs: 2 to 3 s each on 4 vCPUs (AMD EPYC), summing to 34 s.", "Its runs, timed or not, include those on the perfect crystal, and any on an element, but not those behind its hull of competing phases."]}}